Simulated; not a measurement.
{"formula": "ZrNiIrAl", "space_group": "F-43m", "property": "Bader charges", "method": {"name": "r²SCAN, with Bader's analysis of the density", "program": "our DFT code", "known_error": "In our tests on over 100 crystals, our DFT code's and VASP's mean charges of an element differed by 0.01 e in the median, and by about 0.3 e at most, in perchlorates, where our DFT code's match a calculation with all the electrons."}, "notes": ["A Bader charge is not an oxidation state: in a salt it's usually smaller, and in an alloy it also counts how the atoms share the space.", "Our own script averages the atoms' charges, and gives any maximum of the density on a bond between two like atoms of a non-metal or metalloid to those atoms.", "The values leave out spin–orbit coupling.", "The remaining notes are on the crystal's structure and ground state.", "The ground state's two gaps alone don't show whether spin–orbit coupling has inverted the bands.", "r²SCAN can choose the wrong magnetic order, or give one to a crystal that really has none."], "caution": "The crystal's structure or ground state is in some doubt; see the notes after the results.", "values": {"mean_charges_e": {"Zr": 1.67, "Ni": -0.62, "Ir": -2.75, "Al": 1.69}, "mean_basin_volumes_Å3": {"Zr": 12.1, "Ni": 14.7, "Ir": 26.5, "Al": 7.2}}, "structure": {"cell": {"a": 6.232}, "sites": [["Zr", "4a", 0, 0, 0], ["Ni", "4c", 0.25, 0.25, 0.25], ["Ir", "4d", 0.75, 0.75, 0.75], ["Al", "4b", 0.5, 0.5, 0.5]], "relaxed_in": "r²SCAN", "starting_structure": "a calculated one from the Alexandria database"}, "ground_state": {"method": "r²SCAN", "program": "our DFT code", "energy_above_hull_meV_per_atom": 21, "magnetic_order": "antiferromagnetic"}, "notes_on_the_results": {"notes": ["The remaining notes are on the crystal's structure and ground state.", "Calculated moments can open a gap as narrow as this crystal's in one that is really a metal, as r²SCAN's do in TaSe₂, though a real gap may also be wider."]}, "run_times": {"this_property": ["Our DFT code, r²SCAN single point with Bader charges (8 atoms, 338 k-points, spin-polarised): 37 s on 4 vCPUs (AMD EPYC)."]}}